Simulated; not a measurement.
{"formula": "Sr5Al2F16", "space_group": "Ccce", "property": "band gap", "method": {"name": "HSE06, without phonons or spin–orbit coupling, but for the values that name the coupling", "program": "dft", "known_error": "In our tests on 19 halides to which it gave over 6 eV, HSE06 was 2 eV narrower than the measured gap on average."}, "values": {"band_gap_eV": 9.29, "gap_type": "direct", "valence_top_at": "Γ", "conduction_bottom_at": "Γ", "least_direct_gap_eV": 9.29, "band_gap_with_spin_orbit_eV": 9.29}, "structure": {"origin_choice": 2, "cell": {"a": 7.458, "b": 12.485, "c": 14.089}, "sites": [["Sr", "4a", 0, 0.25, 0.25], ["Sr", "8g", 0, 0.25, 0.5332], ["Sr", "8h", 0.25, 0, 0.1223], ["Al", "8h", 0.25, 0, 0.3711], ["F", "16i", 0.0494, 0.0838, 0.8715], ["F", "16i", 0.148, 0.081, 0.4623], ["F", "16i", 0.164, 0.0841, 0.2792], ["F", "16i", 0.1906, 0.1979, 0.1038]], "relaxed_in": "r²SCAN", "starting_structure": "a measured one from the Crystallography Open Database"}, "ground_state": {"method": "r²SCAN", "program": "dft", "energy_above_hull_meV_per_atom": 0, "band_gap_eV": 7.93, "magnetic_order": "none"}, "notes_on_the_results": {"notes": ["Spin–orbit coupling doesn't change the gap in r²SCAN on this structure, and so is taken not to change HSE06's."]}, "run_times": {"this_property": ["HSE06 single point (46 atoms, 12 k-points): 93 s on 32 vCPUs (Intel Xeon).", "r²SCAN+SOC single point with band energies (46 atoms, 18 k-points, with a search for the band edges): 46 min on 16 vCPUs (AMD EPYC).", "Together these used 13 vCPU-hours.", "Of these, the runs added for a study of the band edges with spin–orbit coupling used 12 vCPU-hours."]}}